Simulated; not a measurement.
{"formula": "Hf3Mn2Rh", "space_group": "P4/mmm", "property": "orbital make-up of the electronic states", "method": {"name": "r²SCAN, with Löwdin's projections of the states", "program": "our DFT code", "known_error": "In our tests on 61 crystals, our DFT code and VASP agreed within 0.05 eV on a centre and 1 point on a share nine times in ten, but another choice of orbitals often changes a share by 10 to 60% of itself, and typically moves a centre by 0.1 eV, or by 0.3 for an early metal's d and 0.7 for a metal's p."}, "notes": ["Our DFT code projects the states on free atoms' orbitals, made orthogonal by Löwdin's method, and our own script averages over energy, so counts and shares are approximate.", "A shell's centre is the mean energy of the middle 80% of its filled states, over all its element's atoms, and its marks are the means around their 10% and 90% points. Its count includes its share of the bonds, so a formally empty shell has one too.", "Energies are from the Fermi level, and states are counted down to −12 eV, or −17 for Hf 5d. A shell may have gaps between its marks, so its centre is a mean and needn't be a level. Weight in a distant band can pull a mark far out, and the centre too.", "Densities of states are of both spins, and are converged to about 5%, except beside narrow peaks and in dips. Those at the Fermi level are averaged over about 0.1 eV, so beside a steep edge they take in its tail.", "The rest of the states lies in shells that aren't named, such as most elements' outer s, or in no orbital, as between the atoms. Most metals' empty p shells aren't projected on, so their neighbours' counts and shares take in part of that weight.", "These states are calculated without spin–orbit coupling, which would split Hf 5d.", "The remaining notes are on the crystal's structure and ground state.", "r²SCAN can give a metal moments that are too large, or that the real one lacks, and can choose the wrong order."], "caution": "The crystal's structure or ground state is in some doubt; see the notes after the results.", "structure": {"cell": {"a": 3.18, "c": 9.552}, "sites": [["Hf", "1a", 0, 0, 0], ["Hf", "2g", 0, 0, 0.3238], ["Mn", "2h", 0.5, 0.5, 0.1678], ["Rh", "1d", 0.5, 0.5, 0.5]], "relaxed_in": "r²SCAN", "starting_structure": "a calculated one from the Alexandria database"}, "values": {"filled_shells": {"Hf 5d": {"electrons_per_atom": 3.1, "centre_eV": -2.26, "lower_mark_eV": -4.3, "upper_mark_eV": -0.7}, "Mn 3d": {"electrons_per_atom": 6.0, "centre_eV": -1.25, "lower_mark_eV": -2.7, "upper_mark_eV": -0.4}, "Rh 4d": {"electrons_per_atom": 8.3, "centre_eV": -3.24, "lower_mark_eV": -4.6, "upper_mark_eV": -1.6}}, "states_at_the_fermi_level_per_eV_per_atom": 0.65, "mean_states_per_eV_per_atom_in_ranges_from_the_fermi_level": {"−1.5 to 0 eV": 1.41, "−0.3 to 0 eV": 0.76, "0 to 0.3 eV": 0.52, "0 to 1.5 eV": 0.6}, "shares_at_the_fermi_level_percent": {"Mn 3d": 60, "Hf 5d": 17, "Rh 4d": 10, "the rest": 13}, "states_at_the_fermi_level_per_eV_per_atom_of_its_element": {"Hf 5d": 0.22, "Mn 3d": 1.17, "Rh 4d": 0.39}}, "ground_state": {"method": "r²SCAN", "program": "our DFT code", "energy_above_hull_meV_per_atom": 77, "magnetic_order": "ferromagnetic", "kind_of_order_is_decided_in_this_method": false}, "notes_on_the_results": {"notes": ["Within 1.5 eV of the Fermi level the density of states, per eV and atom and averaged over about 0.1 eV, is highest (1.92) at −0.85 eV. It stays above half of that from −1.98 to −0.33 eV, which reaches beyond those 1.5 eV. Within 1.5 eV of the Fermi level it is lowest (0.26) at +0.40 eV.", "The remaining notes are on the crystal's structure and ground state.", "The magnetic order is undecided, since the lowest states are too close to rank with confidence."]}, "run_times": {"this_property": ["Our DFT code, r²SCAN single point with density of states (6 atoms, 484 k-points, 3,087-point k-mesh for the density of states, spin-polarised): 41 s on 16 vCPUs (AMD EPYC)."]}}